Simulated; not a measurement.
{"formula": "Zr4Ga5Al", "space_group": "P4/m", "property": "optical response and colour of a metal", "method": {"name": "r²SCAN", "program": "dft", "known_error": "In our tests on 21 metals, its reflectance near 633 nm missed the measured one by 4 percentage points in the median, but by 19 to 28 in copper, TiN and AuAl₂, and in an earlier test by 38 in VN."}, "notes": ["The spectrum is that of independent particles, without local fields or spin–orbit coupling. The free electrons' damping isn't calculated, but taken as 0.1 eV. The transitions between bands are smeared by 0.1 eV, and their lifetimes, which would smooth peaks and dips, are left out.", "A reflectance is a flat surface's at normal incidence, and the colour is that of its mirror reflection in daylight. They and ε are means over polarisations. The film is free-standing and has that mean ε, and the sunlight is AM1.5G. The sphere is far smaller than the wavelength, and a value for a range is a mean over photon energy.", "The lowest plasmon is taken as the first energy at which ε₁ rises through zero with an ε₂ under 2, or under 5 if that zero is sharp. The strongest peak of energy loss can lie far higher. Over 8 eV ε₁ often grazes zero, so the plasmon can be many eV wide, and another zero could have counted. Its energy hasn't been tested against measurement."], "values": {"unscreened_plasma_energy_of_free_electrons_eV": 3.67, "least_unscreened_plasma_energy_over_polarisations_eV": 3.13, "polarisation_of_plasmon_and_onset": "across c", "lowest_plasmon_eV": 16.01, "interband_onset_eV": null, "reflectance_percent": {"450 nm": 50, "550 nm": 52, "633 nm": 52, "650 nm": 52}, "permittivity_at_633_nm": {"ε1": 4.3, "ε2": 21}, "interband_ε2": {"0.5 eV": 57, "0.75 eV": 41, "1 eV": 29, "1.25 eV": 24, "1.5 eV": 25, "2 eV": 21, "3 eV": 16, "5 eV": 12}, "colour_CIELAB": {"L*": 77, "a*": -1, "b*": 1, "C*": 2}, "sunlight_absorbed_by_an_opaque_piece_percent": 44, "daylight_through_a_10_nm_film_percent": 21, "width_of_hyperbolic_range_eV": 0.0, "absorption_of_a_small_sphere_in_water_um2_per_um3": {"400 to 700 nm": 13, "700 to 1350 nm": 5.2}, "mean_interband_ε2_from_800_to_2500_nm": 33}, "structure": {"cell": {"a": 6.64, "c": 4.174}, "sites": [["Zr", "4j", 0.1937, 0.3645, 0], ["Ga", "1a", 0, 0, 0], ["Ga", "4k", 0.1062, 0.6749, 0.5], ["Al", "1d", 0.5, 0.5, 0.5]], "relaxed_in": "r²SCAN", "starting_structure": "a calculated one from the Open Quantum Materials Database"}, "ground_state": {"method": "r²SCAN", "program": "dft", "energy_above_hull_meV_per_atom": 91, "magnetic_order": "none"}, "notes_on_the_results": {"notes": ["The free electrons' plasma energy is 3.67 eV (3.9 across c and 3.1 along c). The plasmon is given for light polarised across c, where the crystal conducts best. That polarisation's ε₁ first rises through zero at 1.15 eV, but with an ε₂ of 26 that is too damped to count as a plasmon. The lowest zero that is sharp, or has little loss, is the plasmon at 16.01 eV.", "For light polarised across c, the ε₂ of the transitions between bands is already over 1 at 0.3 eV, the lowest energy that is looked at, so no onset is given. A clear window, in which it stays under 1 just above the plasmon, is looked for only where the plasmon lies under 5 eV.", "At 633 nm, depending on the polarisation, it reflects 53% across c and 51% along c, a contrast of 2 points.", "The absorption of a small sphere of it in water has no strong, clear peak between 0.5 and 5 eV, but rises to 46 μm² per μm³ by 5 eV. The sphere's plasmon needs ε₁ near −3.5 and a small ε₂.", "From 4.01 eV to 4.48 eV, ε₁ is negative for one polarisation and positive for another, and that is the widest of several such stretches. But to count as hyperbolic it has to be larger in size than ε₂ in both, and no such range is 0.05 eV wide. Within that stretch it comes nearest at 4.28 eV, where ε is −1.6 + 14i across c and 0.77 + 12i along c."]}, "run_times": {"this_property": ["r²SCAN single point with independent-particle optics (10 atoms, 350 k-points, 175-point k-mesh for the optics, 134 bands, k·p interpolation between the k-points): 66 s on 4 vCPUs (AMD EPYC)."]}}